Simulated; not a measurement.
{"formula": "ZrSnSe3S", "space_group": "Pmn2_1", "property": "one free layer's structure and bands, and the energy to peel it off the crystal", "method": {"name": "r²SCAN+rVV10", "program": "dft", "known_error": "In our tests its exfoliation energies lay within the wide scatter of measurements for three crystals and 35% under the one measurement for a fourth, and of gapless layers only graphene has been compared, whose work function it put 0.3 eV too low."}, "notes": ["The layer is polar, so its work functions are for its lower face and then its upper one, by the heights in its structure.", "The layer's values leave out spin–orbit coupling.", "The shortest contact between the crystal's layers is Se–Se.", "The layer was relaxed with about 14 Å of vacuum between its images, keeping its symmetry, and wasn't tested for distortions or unstable vibrations. Its cell is converged to about 0.3% by its stress, with any steps made between relaxations in fixed cells.", "The space group and the ground state are the bulk crystal's, as are the sizes of the errors in the later notes, though their warnings about the method hold for the layer too."], "caution": "Some of these results are doubtful; see the notes after them.", "structure": {"free_layer": {"layer_group_in_its_standard_setting": "pm11", "cell": {"a": 3.768, "b": 6.599, "gamma": 90.0}, "columns": ["element", "x", "y", "height_Å"], "atoms": [["Zr", 0.0, 0.0708, 0.138], ["Sn", 0.5, 0.5838, -0.128], ["Se", 0.0, 0.4052, -1.601], ["Se", 0.5, 0.9284, -1.576], ["Se", 0.5, 0.2527, 1.601], ["S", 0.0, 0.7356, 1.382]], "relaxed_in": "r²SCAN+rVV10"}, "bulk_crystal": {"cell": {"a": 3.768, "b": 6.599, "c": 12.438}, "sites": [["Zr", "2a", 0, 0.0657, 0], ["Sn", "2a", 0, 0.4222, 0.4781], ["Se", "2a", 0, 0.0762, 0.3625], ["Se", "2a", 0, 0.3994, 0.8596], ["Se", "2a", 0, 0.7517, 0.617], ["S", "2a", 0, 0.7301, 0.1001]], "relaxed_in": "r²SCAN+rVV10", "starting_structure": "a calculated one from the Open Quantum Materials Database"}}, "values": {"exfoliation_energy_meV_per_Å2": 16.4, "exfoliation_energy_meV_per_atom": 68, "exfoliation_energy_from_a_better_stacking_meV_per_Å2": 17.1, "layer_band_gap_eV": 0.0, "layer_states_at_fermi_level_per_eV_per_atom": 0.09, "layer_band_overlap_eV": 0.06, "layer_work_function_eV": [6.17, 6.2], "layer_step_in_vacuum_level_eV": 0.03, "layer_magnetic_order": "none", "layer_thickness_between_outermost_nuclei_Å": 3.2, "layer_strain_when_freed_percent": 0.0, "layer_spacing_in_the_crystal_Å": 6.22, "shortest_contact_between_layers_Å": 3.76}, "ground_state": {"method": "r²SCAN+rVV10", "program": "dft", "energy_above_hull_meV_per_atom": 96, "magnetic_order": "none"}, "notes_on_the_results": {"notes": ["By an estimate from runs of rigid layers, the crystal would gain 0.7 meV/Å² by sliding its layers to another stacking.", "The layer's bands overlap only slightly, and the method makes gaps too narrow, so the real layer may have one.", "The remaining notes are on the crystal's structure and ground state.", "The ground state's bands, in r²SCAN+rVV10, touch or overlap only slightly, and that functional can close a real gap.", "Spin–orbit coupling takes the ground state's density of states at the Fermi level from 0.11 to 0.13 per eV per atom."]}, "run_times": {"this_property": ["r²SCAN+rVV10 single point, 9 runs: from 12 s (6 atoms, 135 k-points, spin-polarised, cell with vacuum) to 65 s (12 atoms, 810 k-points) on 16 vCPUs, summing to 5.7 min.", "r²SCAN+rVV10 single point, 2 runs (6 atoms, 135 k-points, cell with vacuum): 40 to 41 s each on 4 vCPUs (Intel Xeon).", "r²SCAN+rVV10 relaxation in a fixed cell, 3 runs (6 atoms, 135 k-points, cell with vacuum, 5 steps): 11 to 12 s each on 16 vCPUs (AMD EPYC), summing to 35 s.", "r²SCAN+rVV10 single point with band energies, 2 runs (6 atoms, 135 k-points, cell with vacuum): 9 s (bands at 40 k-points) and 14 s (bands at 177 k-points) on 16 vCPUs (AMD EPYC).", "Together these used 1.9 vCPU-hours."]}}